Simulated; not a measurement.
{"material": "amorphous Mg₀.₆Ta₀.₄O₁.₆ on 4H-SiC", "family": "amorphous insulators on GaN and silicon carbide", "design": {"channel": "4H-SiC", "host": "Mg", "guest": "Ta", "share": 0.4, "nitrogen": 0}, "what": "one cell of amorphous Mg₀.₆Ta₀.₄O₁.₆", "formula": "Mg27Ta18O72", "method": "Quenched from the melt with the learned potential PET-MAD, which also gave the vibrations, and relaxed with its cell in r²SCAN (our DFT code). The gap with vibrations is from one snapshot, so its difference from the gap at rest is noisy. A gap is at Γ. It passes over one filled level for every 20 anions, and up to as many empty ones that are spread over fewer than ten atoms. The optical permittivity is from r²SCAN in VASP.", "check_against_measurements": {"summary": "Barriers for holes were compared with 18 photoemission values from three groups, mostly of simple oxides on GaN. A change of insulator within one group's values was 0.63 eV off, against 1.03 eV for predicting no change, but among the metal oxides alone it was hardly better than predicting no change. Barriers for electrons failed the same check (1.6 eV off, no better than no change), and oxynitrides, the interface's own dipole and the other properties are unchecked.", "properties": {"barrier for holes": {"bar": "missed, with an error in a change of 0.63 eV, where 0.5 was allowed and predicting no change gives 1.03", "least_change_taken_as_resolved": "0.65 eV"}}, "failed": {"barrier for electrons": "an error in a change of 1.63 eV, against a bar of 0.50 and 1.60 for predicting no change"}}, "known_limit": "Against 12 measured cases on GaN and SiC, ten of this method's conduction edges were within about 0.8 eV, as often high as low. MgO's was about 3 eV too low, and that of an oxide of Al and Ti 1.5 eV too high. So a change in the barrier for electrons between insulators was no better than predicting none.", "caveats": ["By our own rule, a cell is partly crystallised if its cations' strongest Bragg peak is over half a perfect crystal's. Glassy ones have 0.15 to 0.4 of it, and some lie between.", "The hybrid's gaps of these glasses can miss those of real films by about 2 eV either way. Silica's is 9.9 eV against a measured 8.9 (Afanas'ev and Stesmans, 2000), and MgO's barriers on GaN are 2.3 eV for holes and 0.1 for electrons, against a measured 1.2 and 2.8 (Supardan and colleagues, 2019)."], "quench_ps": 15.0, "partly_crystallised": false, "density_g_cm3": 5.734, "optical_permittivity_zz": 3.431, "gap_ev": {"r2scan": 4.351, "hse06": 5.469, "dielectric_dependent_pbe0": 6.639, "dielectric_dependent_pbe0_with_vibrations": 6.128}, "cations": {"Mg": {"anions_around": 4.963, "median_bond_angstrom": 2.036}, "Ta": {"anions_around": 5.556, "median_bond_angstrom": 1.939}}, "largest_force_left_ev_angstrom": 0.024, "structure_from_learned_potential": {"lattice_angstrom": [[11.365, 0.0, 0.0], [0.0, 11.365, 0.0], [0.0, 0.0, 11.365]], "sites_fractional": [["O", 0.7753, 0.6334, 0.0592], ["Mg", 0.8422, 0.1519, 0.3604], ["O", 0.9183, 0.9964, 0.3209], ["O", 0.8429, 0.0206, 0.572], ["Mg", 0.6446, 0.3079, 0.5741], ["O", 0.9295, 0.2634, 0.2419], ["Ta", 0.914, 0.1473, 0.6398], ["Ta", 0.7279, 0.2713, 0.8641], ["Ta", 0.1529, 0.8203, 0.541], ["O", 0.0433, 0.0319, 0.0895], ["O", 0.932, 0.4472, 0.1372], ["Mg", 0.2626, 0.2002, 0.8667], ["O", 0.4822, 0.9559, 0.8384], ["Ta", 0.6141, 0.6646, 0.999], ["O", 0.0683, 0.1827, 0.5965], ["O", 0.6447, 0.3562, 0.757], ["Mg", 0.2753, 0.5949, 0.3941], ["Mg", 0.4718, 0.17, 0.7255], ["O", 0.2562, 0.8695, 0.9518], ["Ta", 0.4374, 0.9613, 0.9972], ["O", 0.2684, 0.7088, 0.5246], ["O", 0.0877, 0.1946, 0.9459], ["O", 0.3084, 0.1014, 0.7265], ["O", 0.6983, 0.0484, 0.3909], ["O", 0.0533, 0.7217, 0.6492], ["Ta", 0.7921, 0.8823, 0.3223], ["O", 0.3566, 0.7846, 0.7318], ["O", 0.811, 0.6698, 0.5991], ["Ta", 0.4011, 0.7329, 0.1717], ["O", 0.224, 0.9588, 0.4491], ["O", 0.6004, 0.1376, 0.5991], ["Ta", 0.3097, 0.1963, 0.2886], ["O", 0.2804, 0.6484, 0.1078], ["O", 0.4278, 0.2692, 0.8707], ["O", 0.4883, 0.5376, 0.51], ["O", 0.2936, 0.253, 0.4445], ["O", 0.9598, 0.0597, 0.7855], ["Mg", 0.5827, 0.1661, 0.3328], ["Ta", 0.0291, 0.4181, 0.2984], ["O", 0.8102, 0.9671, 0.9733], ["O", 0.4541, 0.3301, 0.634], ["Ta", 0.9327, 0.627, 0.6931], ["Mg", 0.136, 0.3635, 0.5899], ["Mg", 0.5107, 0.8442, 0.6921], ["O", 0.8963, 0.5053, 0.356], ["Mg", 0.0894, 0.9546, 0.3153], ["Mg", 0.019, 0.31, 0.8415], ["Ta", 0.915, 0.5371, 0.9952], ["O", 0.4685, 0.7728, 0.9975], ["O", 0.8721, 0.2673, 0.7637], ["O", 0.5379, 0.6326, 0.155], ["O", 0.6715, 0.1257, 0.8329], ["Mg", 0.8449, 0.7951, 0.9618], ["O", 0.8167, 0.4065, 0.9574], ["O", 0.1803, 0.6517, 0.8944], ["Mg", 0.3901, 0.9213, 0.3956], ["Mg", 0.7831, 0.5916, 0.2541], ["O", 0.1331, 0.8346, 0.1682], ["O", 0.3774, 0.4763, 0.3137], ["O", 0.0396, 0.4708, 0.9039], ["O", 0.6787, 0.786, 0.9094], ["Mg", 0.3511, 0.7064, 0.8778], ["Mg", 0.0366, 0.7034, 0.2631], ["O", 0.4265, 0.085, 0.3232], ["Mg", 0.4869, 0.418, 0.8001], ["Mg", 0.4822, 0.2263, 0.0268], ["O", 0.0144, 0.6544, 0.0757], ["O", 0.8677, 0.7447, 0.2679], ["O", 0.6493, 0.2864, 0.0197], ["O", 0.5593, 0.6888, 0.6418], ["Ta", 0.6543, 0.9864, 0.5488], ["O", 0.4979, 0.9272, 0.5311], ["Ta", 0.4051, 0.3926, 0.4903], ["O", 0.3762, 0.7485, 0.3305], ["Mg", 0.7213, 0.0512, 0.1027], ["Mg", 0.5537, 0.4805, 0.2975], ["O", 0.1509, 0.9327, 0.6627], ["O", 0.1893, 0.0908, 0.2423], ["O", 0.5624, 0.5493, 0.9058], ["O", 0.1643, 0.3239, 0.2212], ["O", 0.3965, 0.2751, 0.1724], ["Mg", 0.2814, 0.9335, 0.7745], ["O", 0.2625, 0.4716, 0.5351], ["Mg", 0.6751, 0.9566, 0.8532], ["Mg", 0.2104, 0.0806, 0.5857], ["O", 0.2698, 0.4231, 0.9994], ["Mg", 0.0698, 0.201, 0.1356], ["O", 0.718, 0.1896, 0.2176], ["Mg", 0.2826, 0.4459, 0.1716], ["O", 0.1769, 0.3511, 0.7669], ["O", 0.7133, 0.4697, 0.5527], ["O", 0.8296, 0.2492, 0.5219], ["O", 0.1315, 0.5548, 0.2911], ["Mg", 0.8763, 0.4186, 0.5085], ["O", 0.673, 0.91, 0.6929], ["O", 0.8574, 0.1843, 0.01], ["Ta", 0.6562, 0.6225, 0.5257], ["O", 0.6992, 0.9057, 0.1932], ["O", 0.325, 0.0833, 0.0008], ["O", 0.5578, 0.056, 0.0483], ["O", 0.0584, 0.8031, 0.407], ["Ta", 0.1264, 0.7698, 0.0116], ["O", 0.0436, 0.3608, 0.4465], ["O", 0.891, 0.6496, 0.8557], ["Mg", 0.3865, 0.6385, 0.6326], ["O", 0.6489, 0.6153, 0.361], ["O", 0.3535, 0.5402, 0.7861], ["Mg", 0.2138, 0.9874, 0.1043], ["O", 0.0101, 0.8598, 0.9399], ["O", 0.7095, 0.8283, 0.4579], ["O", 0.3773, 0.9022, 0.155], ["Ta", 0.2155, 0.4839, 0.8653], ["O", 0.9771, 0.4766, 0.6483], ["Ta", 0.7878, 0.3189, 0.1323], ["Ta", 0.9571, 0.0551, 0.9515], ["O", 0.7018, 0.435, 0.2055], ["O", 0.546, 0.3219, 0.4051]]}, "structure_after_r2scan": {"lattice_angstrom": [[11.338, 0.111, 0.09], [0.111, 11.316, -0.011], [0.09, -0.011, 11.436]], "sites_fractional": [["O", 0.7739, 0.6343, 0.0603], ["Mg", 0.8427, 0.1545, 0.3587], ["O", 0.9221, 0.9975, 0.3218], ["O", 0.8458, 0.0176, 0.5752], ["Mg", 0.6455, 0.3066, 0.5748], ["O", 0.9288, 0.2637, 0.2397], ["Ta", 0.9137, 0.1458, 0.6411], ["Ta", 0.7261, 0.2742, 0.8652], ["Ta", 0.1516, 0.8186, 0.5441], ["O", 0.0447, 0.0344, 0.0859], ["O", 0.9325, 0.4473, 0.136], ["Mg", 0.2619, 0.2007, 0.8658], ["O", 0.4818, 0.9559, 0.8392], ["Ta", 0.612, 0.6645, 0.9984], ["O", 0.0681, 0.1828, 0.5979], ["O", 0.646, 0.3601, 0.7565], ["Mg", 0.2728, 0.5944, 0.3948], ["Mg", 0.4707, 0.168, 0.7251], ["O", 0.2533, 0.871, 0.9526], ["Ta", 0.4365, 0.9624, 0.9975], ["O", 0.2706, 0.7087, 0.5262], ["O", 0.0847, 0.197, 0.9431], ["O", 0.3081, 0.0992, 0.727], ["O", 0.7015, 0.0506, 0.3948], ["O", 0.0534, 0.7157, 0.6486], ["Ta", 0.796, 0.8859, 0.3231], ["O", 0.3588, 0.7835, 0.7342], ["O", 0.8129, 0.6642, 0.597], ["Ta", 0.397, 0.7336, 0.172], ["O", 0.2238, 0.9585, 0.4528], ["O", 0.602, 0.1375, 0.602], ["Ta", 0.3095, 0.1945, 0.287], ["O", 0.2778, 0.6479, 0.11], ["O", 0.4284, 0.268, 0.8685], ["O", 0.4864, 0.5392, 0.5076], ["O", 0.296, 0.2551, 0.4405], ["O", 0.9628, 0.059, 0.7855], ["Mg", 0.5827, 0.1643, 0.3312], ["Ta", 0.0284, 0.4186, 0.2976], ["O", 0.8089, 0.9684, 0.9706], ["O", 0.4547, 0.3303, 0.6325], ["Ta", 0.9321, 0.623, 0.6934], ["Mg", 0.1345, 0.3634, 0.5871], ["Mg", 0.513, 0.8433, 0.6959], ["O", 0.8918, 0.5029, 0.3554], ["Mg", 0.0938, 0.9553, 0.3208], ["Mg", 0.0195, 0.3122, 0.8364], ["Ta", 0.9145, 0.5383, 0.9951], ["O", 0.4645, 0.7722, 0.998], ["O", 0.8717, 0.2674, 0.7649], ["O", 0.5377, 0.6348, 0.1551], ["O", 0.6712, 0.1289, 0.8329], ["Mg", 0.8424, 0.7961, 0.9612], ["O", 0.8186, 0.4055, 0.96], ["O", 0.183, 0.6514, 0.8962], ["Mg", 0.3913, 0.9211, 0.4013], ["Mg", 0.783, 0.5932, 0.2528], ["O", 0.1322, 0.8347, 0.1696], ["O", 0.3777, 0.4778, 0.3116], ["O", 0.0397, 0.474, 0.8981], ["O", 0.6752, 0.7891, 0.9128], ["Mg", 0.3532, 0.7027, 0.8779], ["Mg", 0.0389, 0.7065, 0.2642], ["O", 0.4277, 0.0819, 0.3228], ["Mg", 0.4864, 0.4176, 0.7986], ["Mg", 0.4819, 0.2276, 0.0245], ["O", 0.0138, 0.6534, 0.075], ["O", 0.8694, 0.7445, 0.2693], ["O", 0.6473, 0.2902, 0.0199], ["O", 0.5614, 0.687, 0.642], ["Ta", 0.6564, 0.9849, 0.5513], ["O", 0.4996, 0.9276, 0.5347], ["Ta", 0.406, 0.3925, 0.4897], ["O", 0.3735, 0.7515, 0.3301], ["Mg", 0.7211, 0.0543, 0.1001], ["Mg", 0.5536, 0.4852, 0.2985], ["O", 0.1505, 0.9302, 0.6656], ["O", 0.1897, 0.0894, 0.2429], ["O", 0.5588, 0.5514, 0.9046], ["O", 0.1646, 0.3238, 0.2182], ["O", 0.3971, 0.273, 0.1718], ["Mg", 0.2797, 0.932, 0.7773], ["O", 0.26, 0.4714, 0.5323], ["Mg", 0.673, 0.9594, 0.8545], ["Mg", 0.2094, 0.0776, 0.5901], ["O", 0.2695, 0.4219, 0.9975], ["Mg", 0.071, 0.2022, 0.1322], ["O", 0.7177, 0.1905, 0.2167], ["Mg", 0.2854, 0.4435, 0.1698], ["O", 0.1798, 0.3496, 0.7643], ["O", 0.7121, 0.4674, 0.5486], ["O", 0.8299, 0.2477, 0.5235], ["O", 0.1286, 0.5551, 0.294], ["Mg", 0.8772, 0.4164, 0.5082], ["O", 0.6746, 0.9094, 0.6952], ["O", 0.8535, 0.1828, 0.0106], ["Ta", 0.6579, 0.6221, 0.5238], ["O", 0.7044, 0.9113, 0.1955], ["O", 0.3224, 0.0853, 0.0011], ["O", 0.5576, 0.0553, 0.0462], ["O", 0.0606, 0.8033, 0.4093], ["Ta", 0.1259, 0.7688, 0.0132], ["O", 0.0439, 0.3578, 0.4434], ["O", 0.8872, 0.6493, 0.8552], ["Mg", 0.3889, 0.6396, 0.6331], ["O", 0.6484, 0.6187, 0.3608], ["O", 0.3538, 0.5386, 0.783], ["Mg", 0.2123, 0.9857, 0.1042], ["O", 0.0086, 0.8586, 0.9417], ["O", 0.7132, 0.829, 0.4586], ["O", 0.3745, 0.9036, 0.1532], ["Ta", 0.2164, 0.482, 0.8636], ["O", 0.9767, 0.4711, 0.6479], ["Ta", 0.7887, 0.3199, 0.1318], ["Ta", 0.957, 0.0547, 0.9505], ["O", 0.7012, 0.4367, 0.2057], ["O", 0.5473, 0.3211, 0.4046]]}, "run_times": ["r²SCAN and HSE06 on the channel's crystal in our DFT code (8 atoms): 8 s on 16 vCPUs (Intel Xeon).", "melt, quench and vibrations of the glass with PET-MAD, 6 runs (117 atoms): 2,294 to 2,632 s each on 4 vCPUs (AMD EPYC).", "r²SCAN relaxation of the glass in our DFT code, 6 runs (117 atoms): 145 to 915 s each on 16 vCPUs (AMD EPYC, Intel Xeon).", "levels of the glass in our DFT code, once with HSE06 and twice with dielectric-dependent PBE0, 6 runs (117 atoms): 263 to 670 s each on 16 vCPUs (AMD EPYC, Intel Xeon).", "melt and quench of the insulator on the channel with PET-MAD, 10 runs (284 atoms): 1,357 to 2,039 s each on 16 vCPUs (AMD EPYC).", "r²SCAN relaxation of the stack in our DFT code, 10 runs (380 atoms): 236 to 655 s each on 16 vCPUs (Intel Xeon)."]}